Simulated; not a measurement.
{"step": "HCHO* → HCO* + H*", "covered_by": "CO*, 8 in the cell, or 7.8 a nm²", "face": "Ir(111)", "about": "Part of a network of reactions for the thermal atomic layer deposition of Ir on itself. The slab was cut from the crystal at rev-vdW-DF2's lattice (a = 3.859 Å), and is 11.1 Å thick, with its lowest 67% of atoms held. In rev-vdW-DF2's tests of this slab with Cl, CO and an adatom, a finer k-mesh than the energies' moved an energy of adsorption by up to 0.02 eV (1.0%), a wider cell (where the site was the same) by 0.05 eV (2.3%), and more held layers by 0.06 eV (2.9%), where the percentages are of those energies' mean size.", "method": "Plane-wave PAW DFT in our DFT code. rev-vdW-DF2 made the structures and vibrations, from starts that learned potentials proposed, and r²SCAN+rVV10, optB88-vdW and RPBE are single points on those structures. optB88-vdW is close kin to rev-vdW-DF2, so their agreement shows little. RPBE has no dispersion, so it binds large fragments too weakly, to the slab and to each other. A star marks what is adsorbed. Energies are electronic, with no zero-point energy unless they say so. PET-MAD ran with D3 dispersion. The slab is Ir96, with its lowest 64 atoms held, in a cell of 1.03 nm² by 27.5 Å, with a dipole correction. Its k-mesh is 2×2 shifted for structures and 3×3 shifted for energies, which are extrapolated from a Gaussian smearing of 0.2 eV. Each energy had a search for lower electronic states. rev-vdW-DF2's also tested for a magnet, and the other methods have spin only where it found one. In a bond or a structure the slab's atoms are marked (s) and the layer's (l), and z is from the slab's highest atom under the layer alone. Atoms count as bonded within 1.22 times the sum of their covalent radii plus 0.1 Å, and hollows of different stacking aren't told apart. Wavenumbers are with the slab held still, so by the reduced mass the stretch of a bond to one of its atoms is too low, by up to about half where that atom is much the lighter. The layer is held still too, so the stretch of a heavy atom's bond to one of its light atoms can be several times too low. The layer's copies are spectators, and whatever the equation names is added to them. Every structure has that same count, which stay whole on the slab but are arranged anew, and its energy is taken against the layer alone, as its own search arranged it, which needn't be the lowest way. What is added can squeeze the spectators into the rest of a small cell, which can cost more than on a wide face at this coverage. Only a metal atom that is added, bare or in a complex, may bond to spectators, and not if one of its ligands is their like. Any other bond to one counts as another species, and so as another step. Whether such a layer would form, or last at a process's temperature, isn't tested here. Each reactant and product is at its lowest found, in a cell of its own with the whole layer.", "the_layer_alone_in_rev-vdW-DF2": {"copies_by_their_bonds": {"C to 1 Ir": 8}}, "search": "The learned potential PET-MAD began 18 scans and 40 guesses with the bonds half made, tried tops in 64 further arrangements of the spectators, and refined the lowest. DFT tried 3 of its lowest paths, and a lower one may exist. Moves between sites, of the spectators too, are taken to be faster than the step.", "known_errors": ["Against 15 barriers of small molecules on Ru, Rh, Ir and NiAl, derived from measurements (three are those of functionals that match molecular beams, one of them RPBE), the mean absolute error was 0.41 eV (46% of the mean size) in rev-vdW-DF2, 0.50 (55%) in r²SCAN+rVV10, 0.35 (39%) in optB88-vdW and 0.16 (18%) in RPBE. On average rev-vdW-DF2 put the 7 from the gas 0.56 eV (77%) too low, the 5 splittings on the surface 0.29 eV (31%) too low and the 3 recombinations 0.28 eV (22%) too high. In rev-vdW-DF2, 29 differences between them of over 0.2 eV (0.87 on average) were 58% off, and 86% had the right sign. So rev-vdW-DF2 missed our pass mark (0.2 eV and 25%, with differences under 50% off and 85% right in sign). RPBE met it. Trends between faces are barely tested. No measured case had a halogen, a precursor or a large ligand, or was on Mo or a silicide.", "That check is of clean faces. Among spectators only two values were checked, water's binding among O on Ru and CO's barrier to burning among O on Rh (with 0.44 of a layer, against the measured 0.5), and the mean absolute error was 0.18 eV (20% of the mean size) in rev-vdW-DF2, 0.33 (37%) in r²SCAN+rVV10, 0.18 (21%) in optB88-vdW and 0.27 (30%) in RPBE. These are too few for a pass.", "A lower arrangement may exist. A fragment that is no step's reactant has seldom had such a start.", "Of 161 random states and tops on covered faces, a search twice as long from another seed found one lower by over 0.1 eV for 29 (18%), by 1.12 eV at most, and only a higher one for 25. It found one for 1 of the 2 that had none.", "In 14 random cases with no spin in the narrower cells, VASP's r²SCAN+rVV10 gave the saddles' heights over their two ends within 0.008 eV of this program's on average (1.0% of their mean size), and 0.04 eV at worst."], "outcome": "The top is a saddle that was converged on DFT's forces, with a negative curvature along its mode. DFT relaxations from its two sides gave the structures before and after it. Those could stop at 0.05 eV/Å, so either may be a shelf and no true minimum. The saddle's mode hardly changes the reacting C–H distance, so it's mainly another motion, such as a turn, a slide or an approach to the slab.", "top_above_the_reactants_eV": {"covered": {"rev-vdW-DF2": 0.17, "r²SCAN+rVV10": 0.15, "optB88-vdW": 0.22, "RPBE": 0.22, "range": "0.07 eV, 37% of their mean size (0.07 eV without RPBE)"}, "clean": {"rev-vdW-DF2": 0.18, "r²SCAN+rVV10": 0.21, "optB88-vdW": 0.2, "RPBE": 0.14}}, "top_above_the_free_molecule_eV": {"covered": {"rev-vdW-DF2": -0.52, "r²SCAN+rVV10": -0.81, "optB88-vdW": -0.45, "RPBE": 0.65, "range": "1.46 eV, 240% of their mean size (0.36 eV without RPBE)", "signs": "differ, but only by RPBE's"}, "clean": {"rev-vdW-DF2": -0.89, "r²SCAN+rVV10": -1.12, "optB88-vdW": -0.83, "RPBE": -0.12}}, "top_above_the_products_eV": {"covered": {"rev-vdW-DF2": 0.73, "r²SCAN+rVV10": 0.81, "optB88-vdW": 0.74, "RPBE": 0.74, "range": "0.08 eV, 11% of their mean size (0.08 eV without RPBE)"}, "clean": {"rev-vdW-DF2": 0.81, "r²SCAN+rVV10": 0.92, "optB88-vdW": 0.81, "RPBE": 0.83}}, "reaction_energy_eV": {"covered": {"rev-vdW-DF2": -0.56, "r²SCAN+rVV10": -0.66, "optB88-vdW": -0.52, "RPBE": -0.52, "range": "0.14 eV, 25% of their mean size (0.14 eV without RPBE)", "signs": "agree"}, "clean": {"rev-vdW-DF2": -0.62, "r²SCAN+rVV10": -0.71, "optB88-vdW": -0.61, "RPBE": -0.69}}, "rise_of_the_top_from_the_clean_face_eV": {"rev-vdW-DF2": 0.37, "r²SCAN+rVV10": 0.31, "optB88-vdW": 0.38, "RPBE": 0.78, "range": "0.47 eV, 102% of their mean size (0.07 eV without RPBE)", "signs": "agree"}, "rates": {"about": "By transition-state theory, at kT/h over the highest in free energy of the top and the two sides, with no tunnelling, diffusion or count of equivalent paths. Where two fragments meet, a constant is per site, and is to be multiplied by both coverages. The adsorbate's atoms vibrate harmonically on a rigid slab, with imaginary modes and those under 50 cm⁻¹ raised to that, which understates the entropy of what is loosely bound. They leave out the layer's own vibrations and the entropy of its arrangements.", "°C": [200, 300, 400], "forward": {"rev-vdW-DF2_zero_point_change_to_the_top_eV": -0.06, "rev-vdW-DF2_prefactor_over_the_top_at_300_°C_per_s": "3.0e+12", "log10_rate_constant_per_s": {"rev-vdW-DF2": [11.3, 11.5, 11.7], "r²SCAN+rVV10": [11.5, 11.7, 11.8], "optB88-vdW": [10.8, 11.1, 11.3], "RPBE": [10.7, 11.1, 11.3], "range": [0.8, 0.6, 0.5], "range_without_RPBE": [0.7, 0.6, 0.5]}}, "backward": {"rev-vdW-DF2_zero_point_change_to_the_top_eV": 0.02, "rev-vdW-DF2_prefactor_over_the_top_at_300_°C_per_s": "3.5e+12", "log10_rate_constant_per_s": {"rev-vdW-DF2": [4.6, 6.0, 7.0], "r²SCAN+rVV10": [3.8, 5.3, 6.4], "optB88-vdW": [4.5, 5.9, 6.9], "RPBE": [4.5, 5.9, 6.9], "range": [0.8, 0.7, 0.6], "range_without_RPBE": [0.8, 0.7, 0.6]}}, "from_the_gas": {"about": "Of an ideal gas that is trapped at every collision, and then either leaves or takes this step, on 15 sites a nm². It assumes a free way to where the path begins, which may be a ready hole in the layer, so the real chance may be orders of magnitude lower.", "collisions_per_site_and_s_at_10_Pa": [15000.0, 13000.0, 12000.0], "log10_chance_per_collision_if_the_way_in_is_free": {"rev-vdW-DF2": [-0.1, -0.4, -0.8], "r²SCAN+rVV10": [0.0, 0.0, 0.0], "optB88-vdW": [-0.3, -0.9, -1.3], "RPBE": [-11.8, -10.5, -9.6], "range": [11.8, 10.5, 9.6], "range_without_RPBE": [0.3, 0.9, 1.3]}}}, "in_rev-vdW-DF2": {"apart": {"HCHO*": "C to 1 Ir; O to 1 Ir", "HCO*": "C to 1 Ir; O to 1 Ir", "H*": "H to 1 Ir"}, "along_the_path": {"before": {"eV_against_the_top_on_the_structures_mesh": -0.17, "parting_C1–H3_Å": 1.1, "bonded": "C to 1 Ir; O to 1 Ir"}, "top": {"eV_against_the_top_on_the_structures_mesh": 0.0, "parting_C1–H3_Å": 1.17, "bonded": "C to 1 Ir; O to 1 Ir"}, "after": {"eV_against_the_top_on_the_structures_mesh": -0.6, "parting_C1–H3_Å": 2.6, "bonded": "C to 1 Ir; H to 1 Ir; O to 1 Ir"}}, "at_the_top": {"bonds_to_the_slab_Å": {"C1–Ir(s)": [2.14], "O4–Ir(s)": [2.05]}, "own_bonds_Å": {"C1–H2": 1.11, "C1–H3": 1.17, "C1–O4": 1.34}, "bader_charge_e": -0.39, "bader_charges_e": {"C1": 0.48, "H2": 0.1, "H3": -0.01, "O4": -0.95}, "work_function_eV": {"the_layer_alone": 6.23, "with_it": 6.13}, "wavenumbers_cm-1": "154i 215 278 389 422 554 1003 1100 1161 1339 2129 2923", "to_the_nearest_spectators_Å": ["H2–O(l) 2.49", "H3–C(l) 2.89", "O4–C(l) 2.91"], "structure_Å": "C1 0.00 0.00 1.70; H2 -0.65 0.25 2.56; H3 0.09 -1.17 1.69; O4 1.22 0.56 1.76; Ir(s) -0.95 0.51 -0.15; Ir(s) 1.71 0.53 -0.24; O(l) -3.10 0.50 2.91; C(l) -1.07 -3.82 1.81; C(l) 2.76 3.03 1.79"}}, "notes": ["On the clean face, the saddle's mode hardly changes the reacting C–H distance, so it's mainly another motion, such as a turn, a slide or an approach to the slab.", "In RPBE the reactant lies above the free molecule at this structure, so barriers and rates from that state mean little there."], "doubts": ["The barrier to getting through the layer from the gas has no estimate here, and may be what limits this step.", "Some of these results are doubtful; see the notes after them."], "notes_on_the_results": {"doubts": ["In rev-vdW-DF2 1 of 3 starts of HCHO* on the clean face didn't stay as they were. The lowest of those became HCO* + H*, 0.55 eV below the given state, which may be short-lived."]}, "run_times": ["a search for a fragment's layers with the learned potential PET-MAD (136 atoms): 3,047 s on 16 vCPUs (AMD EPYC).", "anneals by molecular dynamics, and relaxations with a learned potential, and not DFT (112 atoms): 83 s on one shared H100.", "relaxations with a learned potential, and not DFT (112 atoms): 2 s on one shared H100.", "rev-vdW-DF2 relaxation of a slab in our DFT code, 5 runs (112 atoms): 79 to 90 s each on 16 vCPUs (AMD EPYC).", "rev-vdW-DF2 single point on a slab in our DFT code, with a search for lower electronic states, 3 runs (112 to 116 atoms): 47 to 1,086 s each on 16 vCPUs (AMD EPYC).", "a search for a fragment's poses with the learned potential PET-MAD (100 atoms): 155 s on 16 vCPUs (AMD EPYC).", "a search for a step's saddles with the learned potential PET-MAD, 2 runs (100 to 116 atoms): 637 to 1,181 s each on 16 vCPUs (AMD EPYC).", "a search for a fragment's poses among spectators with the learned potential PET-MAD (116 atoms): 596 s on 16 vCPUs (AMD EPYC).", "rev-vdW-DF2 search for a saddle and its ends in our DFT code, with the learned potential PET-MAD choosing the steps (116 atoms): 1,702 s on 16 vCPUs (Intel Xeon).", "r²SCAN+rVV10 single point on a slab in our DFT code, with a search for lower electronic states, 2 runs (112 to 116 atoms): 358 to 840 s each on 16 vCPUs (AMD EPYC, Intel Xeon).", "optB88-vdW single point on a slab in our DFT code, with a search for lower electronic states, 2 runs (112 to 116 atoms): 72 to 75 s each on 16 vCPUs (AMD EPYC).", "RPBE single point on a slab in our DFT code, with a search for lower electronic states, 2 runs (112 to 116 atoms): 49 to 210 s each on 16 vCPUs (AMD EPYC, Intel Xeon).", "rev-vdW-DF2 force constants of an adsorbate by finite differences in our DFT code (116 atoms): 1,907 s on 16 vCPUs (Intel Xeon)."]}